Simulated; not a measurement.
{"material": "V(110) on Al-ended Ti₂AlN(0001) (211 MAX structure)", "family": "metal films on conducting carbides and nitrides", "design": {"metal": "V(110)", "substrate": "Ti2AlN(0001):Al"}, "interface": "V(110) on Al-ended Ti₂AlN(0001) (211 MAX structure)", "metal_structure": "bcc", "model": "A clean film on a clean face, at 0 K. It is strained to a common cell with at least six of its atoms to a layer, and never to a smaller one or a multiple of that, even where the two lattices match, so it usually meets the face at many different sites. The work of adhesion is the work to part them, or twice the metal's surface energy if that is less. The contact angle follows from it by the Young–Dupré equation.", "method": "r²SCAN+rVV10 with PAW at 450 eV, in the DFT code. The learned potential PET-MAD searched for the face's reconstruction and the film's placing, and DFT relaxed the lowest that it found, with the ceramic's lower half held and the film's outer layers rigid. There is no dipole correction. Each material's crystal and surface energy, and an insulator's band edges, were calculated once beforehand, and aren't among this design's timed runs.", "check_against_measurements": {"summary": "The work of adhesion was compared with published wetting, mostly read at second hand (Samsonov 1980, Xiao 1996, Nicholas 1998, Frage 2002, and others). Nearly all is of liquid drops, whose works were divided by 0.78, the median ratio of the liquids' measured tensions to the calculated surface energies. Only six pairs on these crystals were scored, too few for a verdict. Changes between Ag, Cu, Co and Ni on TiN were 0.89 J/m² off, against 1.68 for predicting none. The one change of substrate was 2.7 J/m² off, against a single doubtful angle for Co on ZrN, so the least change is supported only for a change of metal. On TiN and TiC, Ag, Cu, Co and Sn came out 0.5 to 1.2 J/m² too high. Pairs that reacted in the laboratory or were disputed were left out, though some are allowed here, such as Co on TiC. The angle was not scored, and the height is unchecked. Those six are all on the rock salt structure. Two that were found later, Cu on Mo₂C and Ag on Ti₂SnC, were missed by 0.1 and 0.2 J/m². The second was calculated to wet fully, so its value is just twice silver's surface energy. The other structures are unchecked, as are films of Sb, Bi and compounds.", "properties": {"work of adhesion": {"bar": "missed, with an error in a change of 1.30 J/m² where at most 0.45 was allowed, on 4 independent changes where 8 were needed", "least_change_taken_as_resolved": "1.5 J/m²"}}}, "warnings": ["This face's ending names its highest atoms, or an ionic crystal's highest cation, which needn't make up its whole outer plane."], "work_of_adhesion_J_per_m2": 3.98, "work_to_part_J_per_m2": 3.98, "work_to_part_before_sides_relax_J_per_m2": 4.54, "work_to_part_by_PET_MAD_J_per_m2": 3.57, "given_back_as_sides_relax_J_per_m2": {"film": 0.23, "ceramic": 0.33}, "contact_angle_degrees": 69, "metal_surface_energy_J_per_m2": 2.92, "ceramic_surface_energy_mean_of_both_faces_J_per_m2": 2.55, "first_layer_above_highest_ceramic_atom_angstrom": 2.18, "first_layer_to_nearest_ceramic_atom": {"V–Al": {"least_angstrom": 2.55, "mean_angstrom": 2.65, "film_atoms": 6, "film_atoms_near_the_least": 6, "near_means_within_angstrom": 0.35}, "V–Ti": {"least_angstrom": 4.35, "mean_angstrom": 4.53, "film_atoms": 6, "film_atoms_near_the_least": 6, "near_means_within_angstrom": 0.35}, "V–N": {"least_angstrom": 5.58, "mean_angstrom": 5.74, "film_atoms": 6, "film_atoms_near_the_least": 6, "near_means_within_angstrom": 0.35}}, "in_the_top_angstrom_of_a_cell_of_the_bare_face": "1 Al", "area_angstrom2": 38.2, "film_principal_strains": [0.0189, -0.0016], "angle_as_laid_between_film_shortest_in_plane_bond_and_face_shortest_repeat_degrees": 19.1, "k_mesh": [5, 4, 1], "crystals": ["Ti₂AlN is indexed in P63/mmc, with a = 2.971 Å, c = 13.601 Å, as DFT relaxed it. It started from the Materials Project's entry mp-4978, which PET-MAD relaxed first."], "structure_relaxed_by_PET_MAD": {"cell_angstrom": [[4.456, 2.573, 0.0], [-5.942, 5.146, 0.0], [0.0, 0.0, 30.897]], "elements": ["Al", "Al", "Al", "Al", "Al", "Ti", "Ti", "Ti", "Ti", "Ti", "N", "N", "N", "N", "N", "Ti", "Ti", "Ti", "Ti", "Ti", "Al", "Al", "Al", "Al", "Al", "Ti", "Ti", "Ti", "Ti", "Ti", "N", "N", "N", "N", "N", "Ti", "Ti", "Ti", "Ti", "Ti", "V", "V", "V", "V", "V", "V", "V", "V", "V", "V", "V", "V", "V", "V", "V", "V", "V", "V", "V", "V", "V", "V", "V", "V"], "positions_angstrom": [[-3.001, 3.157, 16.876], [3.506, 3.354, 16.845], [-0.237, 3.57, 16.887], [-1.753, 5.774, 16.892], [1.579, 1.619, 16.866], [-1.524, 4.273, 14.582], [0.014, 1.755, 14.548], [1.483, 4.234, 14.624], [-4.477, 4.306, 14.665], [3.0, 1.726, 14.558], [-2.989, 5.141, 13.433], [-1.504, 2.568, 13.422], [-0.003, 5.152, 13.473], [0.014, 0.01, 13.417], [1.495, 2.573, 13.386], [-2.99, 3.425, 12.284], [2.972, 3.437, 12.26], [-0.007, 3.447, 12.267], [-1.478, 5.997, 12.279], [1.489, 0.848, 12.268], [-1.485, 4.288, 10.035], [0.0, 1.715, 10.035], [1.486, 4.288, 10.035], [-4.456, 4.288, 10.035], [-2.971, 6.861, 10.035], [-2.973, 3.432, 7.791], [2.969, 3.432, 7.791], [-0.002, 3.432, 7.791], [-1.487, 6.005, 7.791], [1.484, 0.859, 7.791], [-2.973, 5.148, 6.629], [-1.488, 2.575, 6.629], [-0.002, 5.148, 6.629], [-0.002, 0.002, 6.629], [1.483, 2.575, 6.629], [-1.487, 4.29, 5.5], [-0.002, 1.717, 5.5], [1.484, 4.29, 5.5], [-4.458, 4.29, 5.5], [2.969, 1.717, 5.5], [-2.266, 4.011, 19.119], [-0.38, 2.118, 19.058], [-4.51, 5.338, 18.999], [-0.096, 5.267, 19.031], [1.737, 3.582, 18.901], [-2.451, 6.921, 19.087], [-2.326, 5.397, 21.16], [-0.312, 3.69, 21.152], [1.62, 1.966, 21.145], [-4.549, 4.14, 21.14], [-2.548, 2.391, 21.134], [-0.609, 0.694, 21.137], [-2.448, 3.904, 23.293], [-0.467, 2.189, 23.293], [-4.428, 5.62, 23.293], [-0.22, 5.191, 23.293], [1.761, 3.475, 23.293], [-2.2, 6.906, 23.293], [-2.324, 5.405, 25.397], [-0.343, 3.69, 25.397], [1.637, 1.975, 25.397], [-4.552, 4.119, 25.397], [-2.572, 2.403, 25.397], [-0.591, 0.688, 25.397]]}, "structure_relaxed_by_DFT": {"cell_angstrom": [[4.456, 2.573, 0.0], [-5.942, 5.146, 0.0], [0.0, 0.0, 30.897]], "elements": ["Al", "Al", "Al", "Al", "Al", "Ti", "Ti", "Ti", "Ti", "Ti", "N", "N", "N", "N", "N", "Ti", "Ti", "Ti", "Ti", "Ti", "Al", "Al", "Al", "Al", "Al", "Ti", "Ti", "Ti", "Ti", "Ti", "N", "N", "N", "N", "N", "Ti", "Ti", "Ti", "Ti", "Ti", "V", "V", "V", "V", "V", "V", "V", "V", "V", "V", "V", "V", "V", "V", "V", "V", "V", "V", "V", "V", "V", "V", "V", "V"], "positions_angstrom": [[-2.943, 3.132, 16.861], [3.456, 3.356, 16.827], [-0.195, 3.581, 16.853], [-1.789, 5.766, 16.875], [1.553, 1.576, 16.849], [-1.513, 4.274, 14.58], [0.012, 1.749, 14.557], [1.492, 4.228, 14.617], [-4.468, 4.304, 14.692], [3.0, 1.719, 14.563], [-2.983, 5.137, 13.441], [-1.498, 2.565, 13.428], [0.001, 5.148, 13.472], [0.019, 0.002, 13.43], [1.499, 2.567, 13.398], [-2.985, 3.426, 12.278], [2.976, 3.433, 12.254], [0.0, 3.44, 12.257], [-1.474, 6.001, 12.271], [1.493, 0.843, 12.264], [-1.485, 4.288, 10.035], [0.0, 1.715, 10.035], [1.486, 4.288, 10.035], [-4.456, 4.288, 10.035], [-2.971, 6.861, 10.035], [-2.973, 3.432, 7.791], [2.969, 3.432, 7.791], [-0.002, 3.432, 7.791], [-1.487, 6.005, 7.791], [1.484, 0.859, 7.791], [-2.973, 5.148, 6.629], [-1.488, 2.575, 6.629], [-0.002, 5.148, 6.629], [-0.002, 0.002, 6.629], [1.483, 2.575, 6.629], [-1.487, 4.29, 5.5], [-0.002, 1.717, 5.5], [1.484, 4.29, 5.5], [-4.458, 4.29, 5.5], [2.969, 1.717, 5.5], [-2.278, 4.021, 19.158], [-0.371, 2.116, 19.074], [-4.538, 5.357, 19.017], [-0.095, 5.314, 19.044], [1.717, 3.627, 18.924], [-2.475, 6.925, 19.115], [-2.346, 5.407, 21.14], [-0.324, 3.698, 21.114], [1.609, 1.974, 21.103], [-4.562, 4.141, 21.102], [-2.558, 2.403, 21.107], [-0.611, 0.704, 21.112], [-2.456, 3.904, 23.177], [-0.475, 2.189, 23.177], [-4.436, 5.62, 23.177], [-0.228, 5.191, 23.177], [1.753, 3.476, 23.177], [-2.208, 6.906, 23.177], [-2.332, 5.405, 25.281], [-0.351, 3.69, 25.281], [1.629, 1.975, 25.281], [-4.56, 4.119, 25.281], [-2.58, 2.404, 25.281], [-0.599, 0.688, 25.281]]}, "run_times": ["search of a film's placings with PET-MAD (64 atoms): 44 s on 16 vCPUs (AMD EPYC).", "r²SCAN+rVV10 relaxation of a slab, 5 runs (24 to 64 atoms): 28 to 535 s each on 16 vCPUs (AMD EPYC, Intel Xeon)."]}